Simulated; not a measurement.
{"formula": "GaTa4Se8", "space_group": "F-43m", "property": "electric field gradients and quadrupole couplings", "method": {"name": "r²SCAN", "program": "dft", "known_error": "In our tests on 74 crystals, 83 quadrupole couplings of various elements lay typically 10% from the measured ones, and within 25% four times in five, though small ones can be far off."}, "notes": ["The gradients are for atoms at rest. Vzz is the tensor's principal value of largest size. A coupling is the size of eQVzz/h, for the isotope's tabulated quadrupole moment Q (Stone, IAEA, INDC(NDS)-0833, 2021). A site's number counts its element's sites in the structure's order.", "Spin–orbit coupling is left out, which can move the gradients at and beside Ta. In our tests it moved some heavy elements' by next to nothing, and Bi's in Bi₂Se₃ by over half."], "caution": "Some of these results are doubtful; see the notes after them.", "values": {"sites": {"Ga": {"Vzz_1e21_V_per_m2": 0.0}, "Ta": {"Vzz_1e21_V_per_m2": 3.06, "asymmetry": 0.0, "Vzz_axis": "along ⟨111⟩", "isotope": "181Ta", "quadrupole_coupling_size_MHz": 234, "highest_NQR_line_MHz": 50.2}, "Se1": {"Vzz_1e21_V_per_m2": 17.1, "asymmetry": 0.0}, "Se2": {"Vzz_1e21_V_per_m2": 1.91, "asymmetry": 0.0}}}, "structure": {"cell": {"a": 10.442}, "sites": [["Ga", "4a", 0, 0, 0], ["Ta", "16e", 0.3979, 0.3979, 0.3979], ["Se", "16e", 0.1348, 0.1348, 0.1348], ["Se", "16e", 0.6352, 0.6352, 0.6352]], "relaxed_in": "r²SCAN", "starting_structure": "a measured one from the Crystallography Open Database"}, "ground_state": {"method": "r²SCAN", "program": "dft", "energy_above_hull_meV_per_atom": 2, "magnetic_order": "none"}, "notes_on_the_results": {"notes": ["Among the atoms of Ta, Vzz lies along 4 different directions.", "By Löwdin's projections, Ta's d orbitals hold 3.93 electrons, and dxy + dx²−y² − (dxz + dyz)/2 − dz² is +0.12, with z along the axis of Vzz. These counts move charge from anions to cations, so they compare only between sites with like neighbours, and to about 0.03 electron. A positive imbalance makes Vzz more positive, but uneven p orbitals, which aren't counted, often outweigh it.", "At Se1 and Se2, a coarser mesh of k-points may change the gradient by up to a quarter, or by 0.04 × 10²¹ V/m² where it is small.", "The remaining notes are on the crystal's structure and ground state.", "The ground state's Fermi level lies about 0.3 eV above a gap of about 0.4 eV, with 1 electron between them for every 13 atoms."]}, "run_times": {"this_property": ["r²SCAN single point with electric field gradients, 2 runs (13 atoms): 19 s (7×7×7 k-mesh) and 35 s (9×9×9 k-mesh) on 4 vCPUs (AMD EPYC).", "r²SCAN single point (13 atoms, 7×7×7 k-mesh): 29 s on 4 vCPUs (AMD EPYC).", "Together these used 5.5 vCPU-minutes."]}}